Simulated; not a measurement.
{"formula": "Cd2CoNpO6", "space_group": "P2_1/c", "property": "magnetic ground state among collinear orders", "method": {"name": "r²SCAN+U (U = 2.3 eV on Co)", "program": "dft", "known_error": "On oxides and halides with a U in our tests, it told rightly whether a magnet has a net moment or is an antiferromagnet in 158 of 184, missed measured ordered moments by 0.3 μB on average, and gave an order to 10 of 11 that really have none."}, "notes": ["The moments are spins alone, and a site's is that within a sphere whose radius is about 0.4 of its atom's shortest bond.", "The values with spin–orbit coupling rest on a further run, with no atom moved and the spins started along c. All the others leave it out. A small change in an actinide's spin doesn't show that the coupling matters little.", "A partly filled 5f shell has several states in r²SCAN, and a calculation can end in one that is up to 0.1 eV per atom above the lowest, with another gap and another ranking of the magnetic orders.", "The moments on neptunium are the spins alone, without the orbital moment, which opposes the spin and is usually as large or larger. The real moments on neptunium, and their order, may be quite different, or they may vanish.", "r²SCAN puts the filled 5f levels of neptunium too high and the empty ones too low, so the real gap may be much wider than r²SCAN's, as it was by 1.5 to 2 eV in our tests of three dioxides.", "With spin–orbit coupling a gap in r²SCAN+U is usually too narrow, so it needn't be nearer the real one than the gap without."], "caution": "Some of these results are doubtful; see the notes after them.", "values": {"magnetic_order": "ferromagnetic", "kind_of_order_is_decided_in_this_method": true, "net_moment_μB_per_formula_unit": 4.0, "magnetisation_T": 0.38, "site_moments_μB": {"Co": 2.57, "Np": 1.13}, "with_spin_orbit": {"sizes_of_spin_moments_μB": {"Co": 2.57, "Np": 1.05}, "net_spin_moment_μB_per_formula_unit": 3.94}, "without_it_on_the_same_k_points": {"sizes_of_spin_moments_μB": {"Co": 2.57, "Np": 1.13}, "net_spin_moment_μB_per_formula_unit": 4.0}, "list_of_orders": [{"order": "parallel spins", "energy_meV_per_magnetic_atom": 0}, {"order": "spins opposed in none of the Co–Np pairs at 3.92 Å, half at 4.01 Å and none of the Co–Co pairs at 5.45 Å", "energy_meV_per_magnetic_atom": 7.2}, {"order": "spins opposed in none of the Co–Np pairs at 3.92 Å, all at 4.01 Å and none of the Co–Co pairs at 5.45 Å", "energy_meV_per_magnetic_atom": 13.4}]}, "structure": {"cell": {"a": 5.452, "b": 5.641, "c": 9.696, "beta": 124.25}, "sites": [["Cd", "4e", 0.2602, 0.0507, 0.7484], ["Co", "2a", 0, 0, 0], ["Np", "2d", 0.5, 0, 0.5], ["O", "4e", 0.139, 0.0544, 0.2509], ["O", "4e", 0.2475, 0.6942, 0.0568], ["O", "4e", 0.377, 0.1972, 0.0645]], "relaxed_in": "r²SCAN+U (U = 2.3 eV on Co)", "starting_structure": "a calculated one from the Alexandria database"}, "ground_state": {"method": "r²SCAN+U", "program": "dft", "energy_above_hull_meV_per_atom": 7}, "notes_on_the_results": {"notes": ["By their coarse meshes of k-points, the list's energies can be several meV off.", "The pairs that O bridges at over 140° are Co–O–Np at 3.92 Å (141 to 144°) and 4.01 Å (142°).", "This is the lowest state found from 18 collinear starts. The list's distances and energies, per Co or Np atom, are from rougher runs with fewer k-points, on the structure relaxed from parallel spins. With the full k-points, and relaxed only where that promised a gain, the best other state of short period (spins opposed in none of the Co–Np pairs at 3.92 Å, all at 4.01 Å and none of Co–Co at 5.45 Å) lies 13.4 meV per Co or Np atom higher. An order that turns over less often, as with two layers up and two down, or unevenly, as with one spin in four, lies closer to parallel spins, at +7.2 meV per Co or Np atom with the full k-points, but isn't counted as the best other state. The list leaves out further states, from +16.9 up.", "The electrons with a U may settle in several states, and this is the lowest that a search found in this cell."]}}